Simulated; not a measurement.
{"formula": "C10H18N2O2", "space_group": "P-1", "property": "orbital make-up of the electronic states", "method": {"name": "r²SCAN+rVV10, with Löwdin's projections of the states", "program": "our DFT code", "known_error": "In our tests on 61 crystals, our DFT code and VASP agreed within 0.05 eV on a centre and 1 point on a share nine times in ten, but another choice of orbitals often changes a share by 10 to 60% of itself, and typically moves a centre by 0.1 eV, or by 0.3 for an early metal's d and 0.7 for a metal's p."}, "notes": ["Our DFT code projects the states on free atoms' orbitals, made orthogonal by Löwdin's method, and our own script averages over energy, so counts and shares are approximate.", "A shell's centre is the mean energy of the middle 80% of its filled states, over all its element's atoms, and its marks are the means around their 10% and 90% points. Its count includes its share of the bonds, so a formally empty shell has one too.", "Energies are from the valence-band top, and states are counted down to −12 eV. A shell may have gaps between its marks, so its centre is a mean and needn't be a level. Weight in a distant band can pull a mark far out, and the centre too.", "The shares of the highest filled and the lowest empty state are means over any states that are degenerate with them. Those within 0.3 eV can differ, since a flatter band nearby can outweigh that state.", "The rest of the states lies in shells that aren't named, such as most elements' outer s, or in no orbital, as between the atoms.", "The remaining notes are on the crystal's structure and ground state.", "In a crystal of molecules, the gap in r²SCAN+rVV10 was typically 35 to 45% narrower than by G₀W₀ in our tests."], "caution": "Some of these results are doubtful; see the notes after them.", "values": {"filled_shells": {"C 2p": {"electrons_per_atom": 2.9, "centre_eV": -4.22, "lower_mark_eV": -7.8, "upper_mark_eV": -1.6}, "H 1s": {"electrons_per_atom": 0.7, "centre_eV": -4.77, "lower_mark_eV": -10.3, "upper_mark_eV": -2.4}, "O 2p": {"electrons_per_atom": 4.5, "centre_eV": -3.9, "lower_mark_eV": -8.1, "upper_mark_eV": -0.2}, "N 2p": {"electrons_per_atom": 3.2, "centre_eV": -3.81, "lower_mark_eV": -7.9, "upper_mark_eV": -0.3}}, "shares_within_0.3_eV_of_the_valence_band_top_percent": {"O 2p": 43, "C 2p": 28, "N 2p": 22, "H 1s": 3, "the rest": 4}, "shares_within_0.3_eV_of_the_conduction_band_bottom_percent": {"C 2p": 46, "N 2p": 33, "H 1s": 8, "O 2p": 5, "the rest": 8}, "shares_of_the_highest_filled_state_percent": {"O 2p": 45, "C 2p": 32, "N 2p": 18, "H 1s": 3, "the rest": 2}, "shares_of_the_lowest_empty_state_percent": {"C 2p": 46, "N 2p": 33, "H 1s": 8, "O 2p": 4, "the rest": 9}}, "structure": {"cell": {"a": 7.019, "b": 7.182, "c": 11.379, "alpha": 88.26, "beta": 73.13, "gamma": 83.1}, "sites": [["C", "2i", 0.0608, 0.2704, 0.1873], ["C", "2i", 0.0575, 0.9405, 0.3387], ["C", "2i", 0.0651, 0.6163, 0.5977], ["C", "2i", 0.1147, 0.729, 0.6967], ["C", "2i", 0.1299, 0.9286, 0.648], ["C", "2i", 0.1328, 0.8674, 0.1144], ["C", "2i", 0.2122, 0.9452, 0.2123], ["C", "2i", 0.2513, 0.1505, 0.1843], ["C", "2i", 0.3098, 0.6345, 0.7163], ["C", "2i", 0.4053, 0.8274, 0.2174], ["H", "2i", 0.0095, 0.0551, 0.8889], ["H", "2i", 0.0189, 0.7986, 0.3604], ["H", "2i", 0.0464, 0.4732, 0.6299], ["H", "2i", 0.0703, 0.3216, 0.4238], ["H", "2i", 0.1087, 0.7206, 0.1327], ["H", "2i", 0.1271, 0.9802, 0.4077], ["H", "2i", 0.1495, 0.4672, 0.9442], ["H", "2i", 0.1898, 0.6111, 0.5136], ["H", "2i", 0.24, 0.8747, 0.0233], ["H", "2i", 0.2936, 0.4889, 0.7432], ["H", "2i", 0.3133, 0.1998, 0.2543], ["H", "2i", 0.3508, 0.7054, 0.7873], ["H", "2i", 0.3614, 0.1618, 0.0952], ["H", "2i", 0.3784, 0.6814, 0.2385], ["H", "2i", 0.4316, 0.6331, 0.6311], ["H", "2i", 0.4496, 0.138, 0.4825], ["H", "2i", 0.4633, 0.8796, 0.288], ["H", "2i", 0.4786, 0.1724, 0.8706], ["O", "2i", 0.2026, 0.3779, -0.0016], ["O", "2i", 0.307, 0.1451, 0.5324], ["N", "2i", 0.0345, 0.3758, 0.0996], ["N", "2i", 0.304, 0.9668, 0.5862]], "relaxed_in": "r²SCAN+rVV10", "starting_structure": "a measured one from the Crystallography Open Database"}, "ground_state": {"method": "r²SCAN+rVV10", "program": "our DFT code", "energy_above_hull_meV_per_atom": 214, "magnetic_order": "none"}, "notes_on_the_results": {"notes": ["What a shell has below the lowest energy that is counted, as in the 2s bands of N, O and F, is left out, so its count can be short. That limit may run through a band here, so the marks and centres of H 1s may depend on it."]}, "run_times": {"this_property": ["Our DFT code, r²SCAN+rVV10 single point with density of states (64 atoms, 48 k-points, 360-point k-mesh for the density of states): 2.0 min on 16 vCPUs (AMD EPYC)."]}}